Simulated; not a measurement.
{"formula": "Mn2CrGeSe6", "space_group": "R3", "property": "band gap", "method": {"name": "HSE06, without phonons or spin–orbit coupling", "program": "dft", "known_error": "In our tests HSE06 left no gap in two magnets that are measured to have one of about 1 eV or more."}, "notes": ["The calculation keeps the crystal's symmetry, so it could miss a gap that needs orbitals or charges to order, or atoms to pair.", "The remaining notes are on the crystal's structure and ground state.", "Without a U, r²SCAN can turn an insulating sulfide or selenide with moments into a metal, as r²SCAN did GaV₄S₈ in our tests, though most such metals had no gap in HSE06 either.", "r²SCAN can give a metal moments that are too large, or that the real one lacks, and can choose the wrong order."], "values": {"band_gap_eV": 0.0}, "structure": {"cell": {"a": 6.499, "c": 17.429}, "sites": [["Mn", "3a", 0, 0, 0], ["Mn", "3a", 0, 0, 0.4942], ["Cr", "3a", 0, 0, 0.6869], ["Ge", "3a", 0, 0, 0.1939], ["Se", "9b", -0.0014, 0.6844, 0.0898], ["Se", "9b", 0.0229, 0.3757, 0.2588]], "relaxed_in": "r²SCAN", "starting_structure": "a calculated one from the Alexandria database"}, "ground_state": {"method": "r²SCAN", "program": "dft", "energy_above_hull_meV_per_atom": 108, "band_gap_eV": 0.0, "magnetic_order": "ferromagnetic"}, "notes_on_the_results": {"notes": ["Neither spin has a gap at the Fermi level in HSE06."]}, "run_times": {"this_property": ["HSE06 single point with band energies, 2 runs (10 atoms, 81 k-points, bands at 8 k-points, spin-polarised): 2.0 to 2.3 min each on 16 vCPUs (AMD EPYC).", "PBEsol+U single point, 6 runs (10 atoms, 16 k-points, spin-polarised): 7 to 14 s each on 4 vCPUs (AMD EPYC), summing to 66 s.", "PBEsol+U search for the lowest filling of the orbitals (10 atoms, 16 k-points, spin-polarised, light settings): 2.2 min on 4 vCPUs (AMD EPYC).", "Together these used 82 vCPU-minutes."]}}